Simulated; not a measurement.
{"formula": "MgBr2·2H2O", "space_group": "C2/m", "property": "lattice thermal conductivity", "of": {"temperature_K": 600}, "method": {"name": "the phonons' Boltzmann equation with three-phonon, four-phonon and isotope scattering, and wave-like tunnelling between branches, on forces from r²SCAN+rVV10", "program": "The DFT code, phono3py 4.13 and FourPhonon 1.3, with our own scripts for the force constants", "known_error": "In our tests near 300 K, some in PBEsol, crystals that were too anharmonic for this method or had imaginary modes came out at 0.3 to 4 times the measured value."}, "notes": ["The crystal is taken as perfectly ordered, and any mixing of its elements on one kind of site, as in a solid solution, would usually lower the conductivity, and greatly if their masses differ widely.", "Wavevectors q are in the reciprocal axes of the conventional cell.", "The remaining notes are on the crystal's structure and ground state.", "The gap in r²SCAN+rVV10 is typically 20 to 30% too narrow, by our tests."], "caution": "Some of these results are doubtful; see the notes after them.", "structure": {"cell": {"a": 7.631, "b": 8.664, "c": 3.847, "beta": 98.45}, "sites": [["Mg", "2a", 0, 0, 0], ["O", "4g", 0, 0.2323, 0], ["H", "8j", 0.0793, 0.2993, 0.154], ["Br", "4i", 0.2496, 0, 0.556]], "relaxed_in": "r²SCAN+rVV10", "starting_structure": "a calculated one, made by putting other elements into a structure from the Materials Project or the Crystallography Open Database and relaxing it with the learned potential PET-OMat"}, "values": {"conductivity_W_per_m_K": null}, "ground_state": {"method": "r²SCAN+rVV10", "program": "dft", "energy_above_hull_meV_per_atom": 0, "magnetic_order": "none"}, "notes_on_the_results": {"notes": ["The conductivity isn't settled, since in displacements as large as thermal motion's at 600 K the cubic forces are 32.4% of the harmonic ones, and we trust force constants of the lattice at rest only up to 30%. The fitted force constants give no imaginary phonon.", "Its phonons' widths are on average 79.7% of their frequencies, counting none as over 100%, where we trust this perturbation theory only up to 8%. Without four-phonon scattering, whose calculated rates are unsure once they are so high, the mean width would be 9.1%. Much of the heat would pass by tunnelling between modes, which this method overestimates in a crystal of weakly bound layers, chains or molecules. The solution itself came to 1.93 W/(m K), as a mean over directions. That and the figures below may be far off, and count as no values. In our tests, crystals that were too anharmonic mostly came out at 0.4 to 0.9 times their measured conductivities, but CuI at 4 times. The force constants were fitted to the forces in 158 randomly displaced supercells, with Born charges found by perturbation theory with r²SCAN.", "By direction, the solution came to 1.70 W/(m K) along a, 1.93 along b and 1.66 along c, and its principal values are 0.22, 1.93 and 3.65. The lowest lies 40° from c. The lowest isn't settled, since much of it is tunnelling between modes, which this method overestimates across weakly bound layers or chains. The middle principal value, 1.93, may be too high, since 97% of it is tunnelling between modes, which this method overestimates across weakly bound chains or molecules.", "The heat capacity is 2.28 MJ/(m³ K). In displacements as large as classical thermal motion's, the cubic forces are 32% of the harmonic ones. The strongest bonds set that figure, which says little of a loosely held atom. Over all the modes, most of which carry little heat, the phonons' widths are on average 79.7% of their frequencies, and would be 9.1% without four-phonon scattering. Four-phonon collisions make 80% of the scattering of those that carry the heat.", "Half of the heat is carried by phonons below 45 cm⁻¹, and nine tenths below 126, in a spectrum that reaches 3633 and whose widest gap runs from 1643 to 3526. Half is carried by free paths of over 0.63 nm, in modes that hold 1.1% of the heat capacity. Half is carried by phonons that are faster than 2.1 km/s, and half by those that live longer than 0.29 ps. These medians follow whichever modes still carry the heat, so more scattering can raise them.", "By frequency, in steps of 20 cm⁻¹ from zero, the shares of the heat are 15, 27, 18, 18, 9, 1, 3, 2 and 2%, with 5% above 180. By branch, counted from the lowest at each wavevector, the first 6 carry 9, 45, 14, 17, 3 and 2%, and the other 21 together 9%.", "These are the 8 modes with the largest shares of the heat on this mesh of 1,274 wavevectors, each with its number of equivalent wavevectors, its frequency, speed and lifetime, and their joint share: branch 2 at q = (0, 0, 1/13), ×2, 14 cm⁻¹, 2.3 km/s, 10 ps, 7.0%; branch 2 at q = (1/7, 0, −1/13), ×2, 17 cm⁻¹, 2.0 km/s, 7.7 ps, 3.4%; branch 2 at q = (0, 1/7, 1/13), ×4, 20 cm⁻¹, 2.4 km/s, 2.5 ps, 2.9%; branch 2 at q = (1/7, 1/7, −1/13), ×4, 23 cm⁻¹, 3.0 km/s, 1.6 ps, 2.7%; branch 3 at q = (0, 0, 1/13), ×2, 28 cm⁻¹, 4.2 km/s, 0.70 ps, 1.5%; branch 2 at q = (1/7, 1/7, 1/13), ×4, 24 cm⁻¹, 2.6 km/s, 1.3 ps, 1.4%; branch 3 at q = (1/7, 0, −1/13), ×2, 28 cm⁻¹, 3.4 km/s, 0.90 ps, 1.2%; branch 2 at q = (1/7, 1/7, −2/13), ×4, 32 cm⁻¹, 2.3 km/s, 1.3 ps, 1.1%. The modes nearest Γ also stand for the longer waves that the mesh misses, so their shares, and those of the lowest frequencies, depend on the mesh. The four-phonon rates are sampled at random, so the lifetime and share of a mode that is scattered mostly that way can be far off.", "It would be 50% higher without four-phonon scattering, the same with one isotope of each element, and the same by relaxation times, which treat every collision as resisting the flow. Tunnelling between modes gives 96% of it, or 1.8 W/(m K), which is left out of the shares of the heat above. In grains of 100 nm, whose walls scatter every phonon, it is 1.93 W/(m K), or 100% as much. That includes 1.8 W/(m K) of tunnelling, which was calculated again with the walls' scattering added to the modes' widths. Of the heat in those grains, tunnelling aside, half is carried below 49 cm⁻¹ and nine tenths below 128, and the lowest three branches carry 67%. Tunnelling isn't calculated again for the mean values without four-phonon scattering and with one isotope of each element, but is held at 1.8 W/(m K).", "By the fitted force constants, the lowest optical mode at Γ is 32 cm⁻¹, with 73% of its kinetic energy on Br and 25% on O; and the lowest mode of the waves that double the cell, at q = (1/2, 1/2, 0), is 31 cm⁻¹, with 75% of its kinetic energy on Br, 12% on Mg and 11% on O. Under 40 cm⁻¹ the fit can be off by tens of cm⁻¹, and can hide a weak instability. A mode can be low because its atoms are heavy, so these shares needn't show which atom is held most loosely.", "At 600 K its phonons are strongly damped. Heat then also shifts their frequencies, which is left out, and can change the value by a third or more. The widths and the four-phonon share may be too high, and the conductivity too low, since the crystal has stiff bonds, with phonons up to 3633 cm⁻¹, and where such bonds swing, as in a molecular ion, this method can overstate four-phonon scattering. Hydrogen's zero-point motion is large, and its effect on the force constants is left out. In our test, r²SCAN gave LiH 1.5 times its measured conductivity, and NaH 3 times a pressed pellet's.", "A separate calculation of its harmonic spectrum, by frozen waves, found no imaginary mode at its own wavevectors."]}, "run_times": {"this_property": ["Drawing of randomly displaced supercells: 1 s on 4 vCPUs (AMD EPYC).", "r²SCAN+rVV10 single point, 106 runs: from 4 s (27 atoms, 2×2×2 k-mesh) to 24 s (45 atoms, 6 k-points) on 4 vCPUs, summing to 13 min.", "r²SCAN+rVV10 single point, 56 runs: from 3 s (45 atoms, 2×2×2 k-mesh) to 14 s (45 atoms, 8 k-points) on 16 vCPUs, summing to 6.8 min.", "r²SCAN DFPT permittivity and Born charges with their ground state (9 atoms, 72 k-points, further k-points of its own for the field's response): 8 s on 16 vCPUs (Intel Xeon).", "phono3py and FourPhonon, phonon Boltzmann transport with three-phonon scattering and randomly sampled four-phonon processes, after a fit of force constants to given forces (9 atoms, 1,274 three-phonon q-points): 7.8 min on 16 vCPUs (AMD EPYC).", "Together these used 4.8 vCPU-hours."]}}